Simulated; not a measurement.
{"formula": "MgRh3C", "space_group": "Pm-3m", "property": "optical response and colour of a metal", "method": {"name": "r²SCAN", "program": "dft", "known_error": "In our tests on 21 metals, its reflectance near 633 nm missed the measured one by 4 percentage points in the median, but by 19 to 28 in copper, TiN and AuAl₂, and in an earlier test by 38 in VN."}, "notes": ["The spectrum is that of independent particles, without local fields or spin–orbit coupling. The free electrons' damping isn't calculated, but taken as 0.1 eV. The transitions between bands are smeared by 0.1 eV, and their lifetimes, which would smooth peaks and dips, are left out.", "A reflectance is a flat surface's at normal incidence, and the colour is that of its mirror reflection in daylight. They and ε are means over polarisations. The film is free-standing and has that mean ε, and the sunlight is AM1.5G. The sphere is far smaller than the wavelength, and a value for a range is a mean over photon energy.", "The lowest plasmon is taken as the first energy at which ε₁ rises through zero with an ε₂ under 2, or under 5 if that zero is sharp. The strongest peak of energy loss can lie far higher. Over 8 eV ε₁ often grazes zero, so the plasmon can be many eV wide, and another zero could have counted. Its energy hasn't been tested against measurement."], "values": {"unscreened_plasma_energy_of_free_electrons_eV": 4.28, "lowest_plasmon_eV": 14.04, "interband_onset_eV": null, "reflectance_percent": {"450 nm": 53, "550 nm": 63, "633 nm": 59, "650 nm": 58}, "permittivity_at_633_nm": {"ε1": 3.9, "ε2": 32}, "interband_ε2": {"0.5 eV": 19, "0.75 eV": 17, "1 eV": 23, "1.25 eV": 25, "1.5 eV": 29, "2 eV": 33, "3 eV": 14, "5 eV": 5.7}, "colour_CIELAB": {"L*": 82, "a*": -2, "b*": 8, "C*": 8}, "sunlight_absorbed_by_an_opaque_piece_percent": 43, "daylight_through_a_10_nm_film_percent": 18, "absorption_of_a_small_sphere_in_water_um2_per_um3": {"400 to 700 nm": 14, "700 to 1350 nm": 4.1}, "mean_interband_ε2_from_800_to_2500_nm": 22}, "structure": {"cell": {"a": 4.035}, "sites": [["Mg", "1a", 0, 0, 0], ["Rh", "3c", 0, 0.5, 0.5], ["C", "1b", 0.5, 0.5, 0.5]], "relaxed_in": "r²SCAN", "starting_structure": "a calculated one, made by putting other elements into a structure from the Materials Project or the Crystallography Open Database and relaxing it with the learned potential PET-OMat"}, "ground_state": {"method": "r²SCAN", "program": "dft", "energy_above_hull_meV_per_atom": 0, "magnetic_order": "none"}, "notes_on_the_results": {"notes": ["The DFT code found the electrons' ground state again for the spectrum, with its own PAW datasets, at the structure that an earlier build had relaxed. The spectrum's ε₁ includes, at each photon energy, the part from the empty bands above those that are summed, and from the atoms' cores where their datasets allow that.", "The mean ε₁ first rises through zero at 0.78 eV, but with an ε₂ of 20 that is too damped to count as a plasmon. The lowest zero that is sharp, or has little loss, is the plasmon at 14.04 eV.", "Up to 8 eV, the mean ε₂ of the transitions between bands has local peaks of 32 at 2.0 eV and 6.9 at 5.6 eV. It is already over 1 at 0.3 eV, the lowest energy that is looked at, so no onset is given. A clear window, in which it stays under 1 just above the plasmon, is looked for only where the plasmon lies under 5 eV.", "Between 0.5 and 5 eV, a small sphere of it in water absorbs with its most prominent peak at 4.23 eV, where its cross-section for each volume is 74 μm² per μm³ and ε is −1.6 + 5.5i. The sphere's plasmon needs ε₁ near −3.5 and a small ε₂.", "ε₁ only grazes zero at the plasmon of 14.04 eV, so a small change in ε₁ would remove that crossing. At energies just above the plasmon it stays under 0.03, and it turns negative again at 14.20 eV. Its widest positive stretch after that is from 19.90 eV to 23.96 eV."]}, "run_times": {"this_property": ["r²SCAN single point with independent-particle optics (5 atoms, 11×11×11 k-mesh, 37 empty bands, k·p interpolation between the k-points): 11 s on 16 vCPUs (Intel Xeon)."]}}